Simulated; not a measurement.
{"formula": "CdF2", "space_group": "Fm-3m", "property": "relaxed structure and ground state", "method": {"name": "vdW-DF2", "program": "VASP 6.6.1", "in_general": "The crystal is relaxed with density functional theory in VASP, a plane-wave PAW code, using vdW-DF2, a nonlocal van der Waals functional, with spin. DFT starts from a learned potential's guess (PET-MAD or PET-OMat) where that lies near the starting structure, and from the starting structure too where the guess goes far. A few collinear magnetic orders are tried wherever a moment survives, and the relaxation keeps the starting symmetry unless such an order lowers it. All this is at 0 K, for perfectly ordered crystals, without zero-point energy, spin–orbit coupling or a Hubbard U. VASP gives the energies, forces and stresses, and our own optimiser moves the atoms and the cell, with the stress corrected for the finite cutoff."}, "values": {"volume_Å3_per_atom": 14.22, "density_g_per_cm3": 5.85, "formation_energy_eV_per_atom": -2.407, "band_gap_eV": 2.71, "least_direct_gap_eV": 3.28, "magnetic_order": "none"}, "structure": {"cell": {"a": 5.547}, "sites": [["Cd", "4a", 0, 0, 0], ["F", "8c", 0.25, 0.25, 0.25]], "relaxed_in": "vdW-DF2", "starting_structure": "a measured one from the Crystallography Open Database", "before_relaxation": {"space_group": "Fm-3m", "cell": {"a": 5.388}, "sites": [["Cd", "4a", 0, 0, 0], ["F", "8c", 0.25, 0.25, 0.25]]}}, "measured": ["Measured at an unlisted temperature: a = 5.388 Å (Wyckoff, Crystal Structures, volume 1, 1963; COD 9009006). The relaxed volume is 9.1% larger."], "notes_on_the_results": {"notes": ["Relaxed CdF₂: space group Fm-3m, 3 atoms in the primitive cell, 14.22 Å³ per atom, 5.85 g/cm³", "Neighbours: Cd has 8 F at 2.40 Å [CdF₈ cube]. F has 4 Cd at 2.40 Å. The shortest Cd–Cd distance is 3.92 Å.", "Formation energy: −2.407 eV per atom, from hcp Cd (space group P6_3/mmc) and F₂ molecules.", "Magnetism: no moments survive from a start with parallel spins.", "Band gap (vdW-DF2): 2.71 eV, indirect, from W to Γ. The least direct gap is 3.28 eV, at Γ."]}, "run_times": {"this_calculation": ["VASP, vdW-DF2 single point, 2 runs (3 atoms): 16 s (432 k-points) and 17 s (5×5×5 k-mesh, spin-polarised, light settings) on 16 vCPUs (AMD EPYC).", "The learned potential PET-OMat, finite-difference Hessian to precondition DFT's relaxation (3 atoms): 9 s on 4 vCPUs (AMD EPYC).", "VASP, vdW-DF2 relaxation (3 atoms, 5×5×5 k-mesh, 3 steps): 20 s on 16 vCPUs (AMD EPYC).", "VASP, vdW-DF2 single point with band energies (3 atoms, 6×6×6 k-mesh, bands at 84 k-points): 24 s on 16 vCPUs (AMD EPYC).", "Together these used 21 vCPU-minutes."]}}